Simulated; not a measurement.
{"series": "Exchange of hydroxide, oxide or water for C₂H₂O₄, to give Ge(IV) with n × oxalate, at a net charge of 0", "what_changes": "the number of ligands, n", "about": "These values are gathered from the members' own records, and the series may have further members that aren't given here. A pair of members is compared in the methods that have both. The methods disagree on it if two put it in opposite orders, each by more than any stated margin, and it's otherwise too close to tell if one is within that margin. Signs are counted likewise. A percentage is null where the mean size is within the margin. Agreement between methods doesn't show that they're right.", "quantities": [{"quantity": "log₁₀ K of exchange, with 12 outer waters", "methods_and_checks": ["Single points in def2-TZVPD and SMD water, with any CCSD(T) in a local approximation (DLPNO) and near its basis limit, on B3LYP-D4's structures and vibrations of the lowest forms that a learned potential proposed, at 25 °C. Any CCSD(T) has ωB97M-V's outer waters. All methods share their arrangements, which scatter by about 6 kJ/mol a solute, so small differences between members may be chance. We found too few measured constants of this sort to check it. As a rough guide, this is the check of our binding constants. Against 553 binding constants that were measured, or follow from measured constants, ωB97M-V's values with 12 outer waters were 2.5 powers of ten off on average (50% of their mean size), with a mean error of +1.8."], "members": [{"member": "n = 1", "note": "[Ge(OH)₄] + C₂H₂O₄ ⇌ [Ge(C₂O₄)(OH)₂(H₂O)₂].", "ωB97M-V": 4.6, "PBE0-D3(BJ)": 2.6, "r²SCAN-D4": 4.1, "CCSD(T)": 1.2}, {"member": "n = 2", "note": "[Ge(C₂O₄)(OH)₂(H₂O)₂] + C₂H₂O₄ ⇌ [Ge(C₂O₄)₂(H₂O)₂] + 2 H₂O.", "ωB97M-V": 5.9, "PBE0-D3(BJ)": 7.2, "r²SCAN-D4": 5.8, "CCSD(T)": 7.0}], "agreement": {"margin": 0.5, "all methods": {"on_each_member's_sign": {"agree": 2, "disagree": 0}, "on_each_pair's_order": {"agree": 1, "disagree": 0}}, "PBE0-D3(BJ) against ωB97M-V": {"on_each_member's_sign": {"agree": 2, "disagree": 0}, "on_each_pair's_order": {"agree": 1, "disagree": 0}, "mean_difference": -0.35, "mean_absolute_difference_as_percent_of_the_mean_size": 31.4, "mean_absolute_difference_in_changes_between_members_as_percent_of_their_mean_size": 253.8}, "r²SCAN-D4 against ωB97M-V": {"on_each_member's_sign": {"agree": 2, "disagree": 0}, "on_each_pair's_order": {"agree": 1, "disagree": 0}, "mean_difference": -0.3, "mean_absolute_difference_as_percent_of_the_mean_size": 5.7, "mean_absolute_difference_in_changes_between_members_as_percent_of_their_mean_size": 30.8}, "CCSD(T) against ωB97M-V": {"on_each_member's_sign": {"agree": 2, "disagree": 0}, "on_each_pair's_order": {"agree": 1, "disagree": 0}, "mean_difference": -1.15, "mean_absolute_difference_as_percent_of_the_mean_size": 42.9, "mean_absolute_difference_in_changes_between_members_as_percent_of_their_mean_size": 346.2}}}, {"quantity": "log₁₀ K of exchange, with no outer waters", "methods_and_checks": ["Single points in def2-TZVPD and SMD water, with any CCSD(T) in a local approximation (DLPNO) and near its basis limit, on B3LYP-D4's structures and vibrations of the lowest forms that a learned potential proposed, at 25 °C. Each species' form was chosen by ωB97M-V, allowing for outer waters, and so needn't be its lowest without them, or in another method. We found too few measured constants of this sort to check it. As a rough guide, this is the check of our binding constants. Against 553 binding constants that were measured, or follow from measured constants, ωB97M-V's values with no outer waters were 9.3 powers of ten off on average (185% of their mean size), with a mean error of +9.3."], "members": [{"member": "n = 1", "note": "[Ge(OH)₄] + C₂H₂O₄ ⇌ [Ge(C₂O₄)(OH)₂(H₂O)₂].", "ωB97M-V": -2.1, "PBE0-D3(BJ)": -3.5, "r²SCAN-D4": -1.3, "LC-ωPBE-D3(BJ)": -3.4, "CCSD(T)": -5.5}, {"member": "n = 2", "note": "[Ge(C₂O₄)(OH)₂(H₂O)₂] + C₂H₂O₄ ⇌ [Ge(C₂O₄)₂(H₂O)₂] + 2 H₂O.", "ωB97M-V": 3.2, "PBE0-D3(BJ)": 3.5, "r²SCAN-D4": 2.9, "LC-ωPBE-D3(BJ)": 4.2, "CCSD(T)": 4.3}], "agreement": {"margin": 0.5, "all methods": {"on_each_member's_sign": {"agree": 2, "disagree": 0}, "on_each_pair's_order": {"agree": 1, "disagree": 0}}, "PBE0-D3(BJ) against ωB97M-V": {"on_each_member's_sign": {"agree": 2, "disagree": 0}, "on_each_pair's_order": {"agree": 1, "disagree": 0}, "mean_difference": -0.55, "mean_absolute_difference_as_percent_of_the_mean_size": 32.1, "mean_absolute_difference_in_changes_between_members_as_percent_of_their_mean_size": 32.1}, "r²SCAN-D4 against ωB97M-V": {"on_each_member's_sign": {"agree": 2, "disagree": 0}, "on_each_pair's_order": {"agree": 1, "disagree": 0}, "mean_difference": 0.25, "mean_absolute_difference_as_percent_of_the_mean_size": 20.8, "mean_absolute_difference_in_changes_between_members_as_percent_of_their_mean_size": 20.8}, "LC-ωPBE-D3(BJ) against ωB97M-V": {"on_each_member's_sign": {"agree": 2, "disagree": 0}, "on_each_pair's_order": {"agree": 1, "disagree": 0}, "mean_difference": -0.15, "mean_absolute_difference_as_percent_of_the_mean_size": 43.4, "mean_absolute_difference_in_changes_between_members_as_percent_of_their_mean_size": 43.4}, "CCSD(T) against ωB97M-V": {"on_each_member's_sign": {"agree": 2, "disagree": 0}, "on_each_pair's_order": {"agree": 1, "disagree": 0}, "mean_difference": -1.15, "mean_absolute_difference_as_percent_of_the_mean_size": 84.9, "mean_absolute_difference_in_changes_between_members_as_percent_of_their_mean_size": 84.9}}}, {"quantity": "the product's shortest bond from the centre to that ligand, in Å", "methods_and_checks": ["B3LYP-D4 in C-PCM water, with no outer waters. Each species' form was chosen by ωB97M-V, allowing for outer waters, and so needn't be its lowest without them, or in another method."], "members": [{"member": "n = 1", "note": "In [Ge(C₂O₄)(OH)₂(H₂O)₂].", "B3LYP-D4": 1.911}, {"member": "n = 2", "note": "In [Ge(C₂O₄)₂(H₂O)₂].", "B3LYP-D4": 1.865}]}]}